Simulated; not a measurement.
{"formula": "Ni20Zn3P6", "space_group": "Fm-3m", "property": "relaxed structure and formation energy", "method": {"name": "r²SCAN", "program": "dft", "known_error": "On compounds other than oxides and halides in our tests, it missed measured formation enthalpies by 0.06 eV per atom and volumes by 1.6% on average. Its competing phases and elements may have used any of our builds. Put on one zero, their energies agreed within 0.13 meV per atom in nine of ten, but about one magnetic run in fifty ended in another state."}, "notes": ["A learned potential took the relaxation's first steps, and DFT finished it. No distortion of lower symmetry was looked for, except any that an order of spins or orbitals brings, so the crystal may be unstable against one.", "The hull is built from a list of measured and predicted phases of these elements, in the same method. Most of those were relaxed by a learned potential and then loosely by DFT, which in a few left the potential's cell as it was.", "In our tests the cohesive energies of 22 transition metals missed by 0.4 eV per atom on average, and a compound carries its elements' errors in proportion.", "A label such as Ni1 counts that element's sites, in the structure's order.", "The formation energy is relative to ferromagnetic fcc Ni, hcp Zn and black P (measured enthalpies usually start from red P or else from white P, which lies higher).", "Our list of phases has no other structure of this formula, so none was compared."], "caution": "Some of these results are doubtful; see the notes after them.", "structure": {"cell": {"a": 10.928}, "sites": [["Ni", "32f", 0.3811, 0.3811, 0.3811], ["Ni", "48h", 0, 0.1734, 0.1734], ["Zn", "4a", 0, 0, 0], ["Zn", "8c", 0.25, 0.25, 0.25], ["P", "24e", 0.2673, 0, 0]], "relaxed_in": "r²SCAN", "before_relaxation": {"source": "a calculated one from the Alexandria database", "space_group": "Fm-3m", "cell": {"a": 11.049}, "sites": [["Ni", "32f", 0.3811, 0.3811, 0.3811], ["Ni", "48h", 0, 0.1731, 0.1731], ["Zn", "4a", 0, 0, 0], ["Zn", "8c", 0.25, 0.25, 0.25], ["P", "24e", 0.2679, 0, 0]]}}, "values": {"formation_energy_eV_per_atom": -0.398, "energy_above_hull_meV_per_atom": 21, "cohesive_energy_eV_per_atom": 4.46, "band_gap_eV": 0.0, "states_at_fermi_level_per_eV_per_atom": 0.29, "unenhanced_sommerfeld_coefficient_mJ_per_K2_per_mol_of_atoms": 0.67, "density_g_per_cm3": 7.92, "volume_Å3_per_atom": 11.25, "magnetic_order": "none", "dimensions_of_bonding": 3, "is_polar": false, "nearest_neighbours_Å": {"Ni–P": 2.15, "Ni–Zn": 2.48}, "neighbours": {"Ni1": "3 P at 2.22 Å, 1 Zn at 2.48 Å and 9 Ni (3 at 2.60 and 6 at 2.68 Å)", "Ni2": "2 P at 2.15 Å, 9 Ni (1 at 2.37 and 8 at 2.68 Å) and 3 Zn (1 at 2.68 and 2 at 2.98 Å)", "Zn1": "12 Ni at 2.68 Å and 6 P at 2.92 Å", "Zn2": "16 Ni (4 at 2.48 and 12 at 2.98 Å)", "P": "8 Ni (4 at 2.15 and 4 at 2.22 Å) and 1 Zn at 2.92 Å"}, "lowest_mixture_of_other_formulas": [{"formula": "Ni10ZnP3", "space_group": "P-3m1", "share_of_atoms": 0.805, "formation_energy_eV_per_atom": -0.425, "structure_is_from": "the Materials Project"}, {"formula": "Ni2P", "space_group": "Fm-3m", "share_of_atoms": 0.103, "formation_energy_eV_per_atom": -0.524, "structure_is_from": "Alexandria"}, {"formula": "NiZn", "space_group": "P4/mmm", "share_of_atoms": 0.092, "formation_energy_eV_per_atom": -0.254, "structure_is_from": "the Materials Project"}], "energy_above_that_mixture_meV_per_atom": 21}, "notes_on_the_results": {"notes": ["The states at the Fermi level are averaged over about 0.1 eV. Its bands overlap so little that this average may be what gives it most of them, so they and the Sommerfeld coefficient are only rough.", "Through its 3 P, Ni1 shares edges with 3 Ni, and corners with 15 Ni (Ni–P–Ni 76 to 141°) and 3 Zn. Through its 2 P, Ni2 shares an edge with 1 Zn, and corners with 14 Ni (Ni–P–Ni 76 to 141°). Through its 6 P, Zn1 shares edges with 12 Ni, and corners with 24 Ni.", "The Ni₂P in the mixture lies 33 meV per atom below a measured form, which is in space group P-62m (COD 1537576).", "No lower state came from starting with parallel spins.", "It has no gap, as the valence and conduction bands overlap, by at least 0.11 eV."]}, "run_times": {"relaxation_and_ground_state": ["The learned potential PET-OMat, first guess at the structure, which DFT may not use (29 atoms): 13 s on 4 vCPUs (AMD EPYC).", "r²SCAN single point, 2 runs (29 atoms): 21 s (5×5×5 k-mesh, light settings) and 22 s (3×3×3 k-mesh, spin-polarised) on 4 vCPUs (Intel Xeon).", "r²SCAN single point, 3 runs (29 atoms): from 13 s to 18 s (both of those: 5×5×5 k-mesh, spin-polarised, light settings) on 16 vCPUs (Intel Xeon), summing to 47 s.", "r²SCAN relaxation (29 atoms, 5×5×5 k-mesh, 5 steps): 15 s on 16 vCPUs (Intel Xeon).", "r²SCAN single point with band energies, 3 runs (29 atoms, 5×5×5 k-mesh): from 15 s (bands at 47 k-points) to 49 s (bands at 98 k-points) on 16 vCPUs (Intel Xeon), summing to 86 s.", "r²SCAN single point with band energies (29 atoms, 5×5×5 k-mesh, bands at 10 k-points): 29 s on 4 vCPUs (Intel Xeon).", "Together these used 45 vCPU-minutes."]}}